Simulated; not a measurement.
{"formula": "Au2In", "space_group": "Cmc2_1", "property": "orbital make-up of the electronic states", "method": {"name": "r²SCAN, with Löwdin's projections of the states", "program": "our DFT code", "known_error": "In our tests on 61 crystals, our DFT code and VASP agreed within 0.05 eV on a centre and 1 point on a share nine times in ten, but another choice of orbitals often changes a share by 10 to 60% of itself, and typically moves a centre by 0.1 eV, or by 0.3 for an early metal's d and 0.7 for a metal's p."}, "notes": ["Our DFT code projects the states on free atoms' orbitals, made orthogonal by Löwdin's method, and our own script averages over energy, so counts and shares are approximate.", "A shell's centre is the mean energy of the middle 80% of its filled states, over all its element's atoms, and its marks are the means around their 10% and 90% points. Its count includes its share of the bonds, so a formally empty shell has one too.", "Energies are from the Fermi level, and states are counted down to −12 eV, or −17 for In 5s and In 5p. A shell may have gaps between its marks, so its centre is a mean and needn't be a level. Weight in a distant band can pull a mark far out, and the centre too.", "Densities of states are of both spins, and are converged to about 5%, except beside narrow peaks and in dips. Those at the Fermi level are averaged over about 0.1 eV, so beside a steep edge they take in its tail.", "The rest of the states lies in shells that aren't named, such as most elements' outer s, or in no orbital, as between the atoms. Most metals' empty p shells aren't projected on, so their neighbours' counts and shares take in part of that weight.", "These states are calculated without spin–orbit coupling, which would split Au 5d and In 5p."], "values": {"filled_shells": {"Au 5d": {"electrons_per_atom": 9.7, "centre_eV": -4.74, "lower_mark_eV": -6.2, "upper_mark_eV": -3.2}, "In 5s": {"electrons_per_atom": 1.4, "centre_eV": -5.83, "lower_mark_eV": -8.7, "upper_mark_eV": -1.1}, "In 5p": {"electrons_per_atom": 2.2, "centre_eV": -3.85, "lower_mark_eV": -7.3, "upper_mark_eV": -0.6}}, "states_at_the_fermi_level_per_eV_per_atom": 0.27, "mean_states_per_eV_per_atom_in_ranges_from_the_fermi_level": {"−1.5 to 0 eV": 0.31, "−0.3 to 0 eV": 0.26, "0 to 0.3 eV": 0.28, "0 to 1.5 eV": 0.28}, "shares_at_the_fermi_level_percent": {"In 5p": 42, "Au 5d": 15, "In 5s": 13, "the rest": 30}, "states_at_the_fermi_level_per_eV_per_atom_of_its_element": {"Au 5d": 0.06, "In 5s": 0.11, "In 5p": 0.33}}, "structure": {"cell": {"a": 3.767, "b": 9.458, "c": 6.77}, "sites": [["Au", "4a", 0, 0.0693, 0], ["Au", "4a", 0, 0.3835, 0.1846], ["In", "4a", 0, 0.3274, 0.782]], "relaxed_in": "r²SCAN", "starting_structure": "a calculated one from the Alexandria database"}, "ground_state": {"method": "r²SCAN", "program": "our DFT code", "energy_above_hull_meV_per_atom": 3, "magnetic_order": "none"}, "notes_on_the_results": {"notes": ["Within 1.5 eV of the Fermi level the density of states, per eV and atom and averaged over about 0.1 eV, is highest (0.37) at −1.10 eV. Within 1.5 eV of the Fermi level it is lowest (0.24) at +0.45 eV."]}, "run_times": {"this_property": ["Our DFT code, r²SCAN single point with density of states (6 atoms, 600 k-points, 3,610-point k-mesh for the density of states): 43 s on 16 vCPUs (AMD EPYC)."]}}